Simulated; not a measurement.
{"formula": "HfGeO4", "space_group": "I4_1/a", "property": "pair of antisites", "of": {"defect": "Ge and Hf on each other's sites", "charge": 0}, "method": {"name": "r²SCAN supercell, relaxed in a fixed cell", "program": "our DFT code", "known_error": "It wasn't checked against measurement; in seven tests a larger cell changed it by up to 0.34 eV, and may change it by more where the two atoms aren't neighbours or leave their sites."}, "notes": ["Two nearby atoms of unlike elements, from among Ge and Hf, were exchanged in a supercell of 108 atoms that repeats every 10.5 Å, and all atoms were relaxed in the fixed cell.", "Only the neutral defect was calculated, though in a crystal with a gap a charged one may cost less.", "The values leave out spin–orbit coupling.", "The remaining notes are on the crystal's structure and ground state.", "The gap in r²SCAN is typically 20 to 30% too narrow, by our tests."], "structure": {"origin_choice": 2, "cell": {"a": 4.854, "c": 10.52}, "sites": [["Hf", "4a", 0, 0.25, 0.125], ["Ge", "4b", 0, 0.25, 0.625], ["O", "16f", 0.1725, 0.0183, 0.2933]], "relaxed_in": "r²SCAN", "starting_structure": "a measured one from the Crystallography Open Database"}, "values": {"energy_to_exchange_two_nearby_atoms_eV": 2.85}, "ground_state": {"method": "r²SCAN", "program": "our DFT code", "energy_above_hull_meV_per_atom": 0, "magnetic_order": "none"}, "notes_on_the_results": {"notes": ["The cheapest pair is Ge–Hf (3.43 Å), whose exchange takes 2.85 eV.", "The mean distance to the atoms that were nearest to each site goes from 1.77 to 1.99 Å with Hf on Ge's site (4 O) and from 2.19 to 2.16 Å with Ge on Hf's site (8 O, which end at 1.87 to 2.73 Å). The distances that shorten by 0.4 Å or more, to under 3.6 Å, are 1 O–O from 3.25 to 2.84 Å and 1 O–O from 3.90 to 3.17 Å.", "The crystal's gap in r²SCAN is 5.00 eV, and the swap leaves 2.0 empty states in it, about 4.4 eV above the valence band.", "A learned potential (PET-OMat) gave DFT its first guesses, and found no other low minimum by pushing the atoms around this pair, leaving aside any in which it goes back. Also relaxed: Ge–Hf (3.58 Å), 0.40 eV higher.", "The remaining notes are on the crystal's structure and ground state.", "An estimate puts this formula's other structure higher. It rests on a stored DFT result in VASP's r²SCAN+D4, shifted by a fit to the scale of our DFT code's r²SCAN. Only the shift depends on a structure that a learned potential relaxed."]}, "run_times": {"this_property": ["The learned potential PET-OMat, relaxations of a supercell with an antisite pair (108 atoms, 2 defect positions): 1.9 min on 16 vCPUs (AMD EPYC).", "Our DFT code, r²SCAN relaxation in a fixed cell, 3 runs (108 atoms, 2×2×2 k-mesh, 5 steps): 56 to 71 s each on 16 vCPUs (AMD EPYC), summing to 3.1 min.", "Our DFT code, r²SCAN single point, 5 runs (108 atoms): from 83 s (2×2×2 k-mesh, spin-polarised) to 4.6 min (3×3×3 k-mesh) on 16 vCPUs (AMD EPYC), summing to 11 min.", "Our DFT code, r²SCAN single point, 2 runs (12 atoms): 6 s (72 k-points) and 9 s (243 k-points) on 4 vCPUs (AMD EPYC).", "Together these used 4.4 vCPU-hours.", "Its runs, timed or not, include those on the perfect crystal."]}}